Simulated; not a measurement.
{"formula": "U4RuPt", "space_group": "P1", "property": "electric field gradients and quadrupole couplings", "method": {"name": "r²SCAN", "program": "dft", "known_error": "These runs use the DFT code's usual PAW data, as the ground state did."}, "notes": ["The gradients are for atoms at rest. Vzz is the tensor's principal value of largest size. A coupling is the size of eQVzz/h, for the isotope's tabulated quadrupole moment Q (Stone, IAEA, INDC(NDS)-0833, 2021). A site's number counts its element's sites in the structure's order.", "Spin–orbit coupling is left out, which can move the gradients at and beside U and Pt. In our tests it moved some heavy elements' by next to nothing, and Bi's in Bi₂Se₃ by over half.", "We haven't compared a gradient at Pt with measurement, so the known error doesn't cover it.", "The gradients are those of the magnetic state, whose order, uneven filling of the orbitals or slight distortion can give a site a gradient or an asymmetry that the structure's symmetry forbids. Where it makes a site's atoms differ, the largest is given. An NQR line leaves out the hyperfine field of that order, which would split it.", "The remaining notes are on the crystal's structure and ground state.", "A partly filled 5f shell has several states in r²SCAN, and a calculation can end in one that is up to 0.1 eV per atom above the lowest, with another gap and another ranking of the magnetic orders. In our tests, r²SCAN's volumes for metals with moments on uranium ran from 4% too small to 7% too large.", "DFT can miss strong correlation in the 5f bands of uranium, so the real states at the Fermi level may be quite different.", "r²SCAN can give a metal moments that are too large, or that the real one lacks, and can choose the wrong order."], "caution": "Some of these results are doubtful; see the notes after them.", "values": {"sites": {"U1": {"Vzz_1e21_V_per_m2": null}, "U2": {"Vzz_1e21_V_per_m2": null}, "U3": {"Vzz_1e21_V_per_m2": null}, "U4": {"Vzz_1e21_V_per_m2": null}, "Ru": {"Vzz_1e21_V_per_m2": 7.55, "asymmetry": 0.81, "isotope": "101Ru", "quadrupole_coupling_size_MHz": 84.0, "highest_NQR_line_MHz": 22.9}, "Pt": {"Vzz_1e21_V_per_m2": 18.1, "asymmetry": 0.46, "Vzz_axis": "towards a neighbouring U"}}}, "structure": {"cell": {"a": 4.514, "b": 5.309, "c": 5.378, "alpha": 80.76, "beta": 69.87, "gamma": 78.68}, "sites": [["U", "1a", 0, 0, 0], ["U", "1a", 0.0673, 0.592, 0.5639], ["U", "1a", 0.3193, 0.0169, 0.3219], ["U", "1a", 0.4135, 0.5853, 0.8565], ["Ru", "1a", 0.6501, 0.1045, 0.6682], ["Pt", "1a", 0.7504, 0.4812, 0.2293]], "relaxed_in": "r²SCAN", "starting_structure": "a calculated one from the Alexandria database"}, "ground_state": {"method": "r²SCAN", "program": "dft", "energy_above_hull_meV_per_atom": null, "magnetic_order": "antiferromagnetic", "kind_of_order_is_decided_in_this_method": false}, "notes_on_the_results": {"notes": ["In 10²¹ V/m², Vzz comes out as −43.5 (asymmetry 0.66) at U1, +27.7 (asymmetry 0.99) at U2, +27.0 (asymmetry 0.89) at U3 and −37.1 (asymmetry 0.64) at U4. That isn't given as a value, since the f shell may be partly filled, and this calculation can't be relied on for which of its orbitals are filled.", "By Löwdin's projections in the DFT code, Pt's d orbitals hold 8.64 electrons, and dxy + dx²−y² − (dxz + dyz)/2 − dz² is +0.03, with z along the axis of Vzz. These counts move charge from anions to cations, so they compare only between sites with like neighbours, and to about 0.03 electron. A positive imbalance makes Vzz more positive, but uneven p orbitals, which aren't counted, often outweigh it.", "The gradient at Pt is what is left of large parts that cancel.", "At Ru, a coarser mesh of k-points may change the gradient by up to a quarter, or by 0.04 × 10²¹ V/m² where it is small.", "Where the asymmetry is near 1, Vzz's sign and axis say little.", "The remaining notes are on the crystal's structure and ground state.", "The ground state's moments on uranium are the spins alone, without the orbital moments that spin–orbit coupling brings. The real moments on uranium, and their order, may be quite different, and in many such metals they vanish.", "The magnetic order is undecided, since the lowest states are too close to rank with confidence.", "We don't give the energy above the hull, which is in doubt."]}, "run_times": {"this_property": ["r²SCAN single point with electric field gradients (12 atoms, 770 k-points, spin-polarised): 12 min on 16 vCPUs (Intel Xeon).", "r²SCAN single point with electric field gradients on a coarser k-mesh as a check (12 atoms, 396 k-points, spin-polarised): 2.4 min on 16 vCPUs (Intel Xeon).", "r²SCAN single point (12 atoms, 432 k-points, spin-polarised): 8.6 min on 16 vCPUs (Intel Xeon).", "Together these used 6.3 vCPU-hours."]}}